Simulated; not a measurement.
{"material": "monolayer WSi₂N₄ on Sc(0001)", "family": "contacts to monolayer semiconductors", "design": {"channel": "WSi2N4", "contact": "Sc", "face": null}, "system": "monolayer WSi₂N₄ on Sc(0001)", "channel": "WSi₂N₄", "contact": "Sc", "contact_structure": "hcp", "contact_face": "(0001)", "method": "One unstrained sheet on a slab of the contact, relaxed in r²SCAN+rVV10 by our DFT code, with 0.1 eV of Gaussian smearing, from a structure that the learned potential PET-MAD had chosen and relaxed. The free sheet's HSE06 band edges, with spin–orbit shifts from r²SCAN in VASP, are placed by the electrostatic potential at the sheet's innermost atoms. The values are the cells' weighted mean.", "check_against_measurements": {"summary": "Against published spectra of 18 monolayers on clean conductors (such as those of Bruix et al.), hole barriers were 0.20 eV off (root mean square, and 0.64 at worst), and the change from one channel to another 0.13 eV off, while three monolayer transistors' electron barriers (Xing et al. and Liu et al.) were 0.16 to 0.63 eV under the calculated ones. The change from one contact to another is much less sure: in those spectra it was 0.23 eV off, no better than predicting no change (0.20), and in devices, mostly of thicker flakes that were calculated as one sheet, it was 0.34 eV off against 0.42, a gain that rests on one laboratory's series, with only 5 of 14 large calculated changes measured at half their size or more. One more measured contact gave no result, as its relaxation didn't settle. A later comparison, with one spectrum each of MoSSe, WSSe, PtTe₂, phosphorene, arsenene and PbI₂ (such as that of Sakano et al.), was worse: their hole barriers were 0.38 eV off (0.73 for phosphorene), and a change of channel 0.41 eV, against 0.73 for predicting none. Beyond those, only the dichalcogenides of Mo and W, PtSe₂, InSe and GaSe were compared. The other properties, the metallic compounds and most of the other contacts weren't.", "properties": {"electron barrier": {"bar": "missed, with an error of 0.23 eV in a change of contact in spectra, against 0.20 for predicting no change, though it met the bar in devices and, over all the spectra, for a change of channel", "least_change_taken_as_resolved": "0.45 eV"}, "hole barrier": {"bar": "missed, with an error of 0.23 eV in a change of contact in spectra, against 0.20 for predicting no change, though it met the bar in devices and, over all the spectra, for a change of channel", "least_change_taken_as_resolved": "0.45 eV"}}, "failed": {"a barrier's change between two contacts, against spectra": "an error in a change of 0.23 eV, against a bar of 0.40 and 0.20 for predicting no change, though it beat that against devices"}}, "limits": "This is an ideal, clean and static contact to an undoped sheet, unlike a metal that is evaporated straight onto one. The free sheet's edges are moved rigidly, which leaves out the contact's screening of the gap and the mixing of their states. Barriers read from transistors can be far lower. Only pure Fe, Co and Ni have spin, and no charge density wave is looked for, though a contact's free top layer can relax into one. The sheet can shift one thin slab's work function by up to about 0.3 eV.", "caution": "Some of these results are doubtful; see the notes after them.", "definitions": "The electron barrier is the sheet's conduction edge less the Fermi level, and the hole barrier the Fermi level less its valence edge. The spacing is between the two facing planes of atoms. The work of separation parts the two without letting either relax.", "free_sheet": {"structure": "MoSi₂N₄ type (α₁)", "lattice_A": [2.892, 2.892], "ionisation_energy_eV": 5.548, "electron_affinity_eV": 2.854}, "values": {"electron_barrier_eV": 0.008, "hole_barrier_eV": 2.686, "work_function_of_slab_underside_eV": 3.61, "vacuum_level_change_on_adding_sheet_eV": -0.747, "rigid_work_of_separation_J_per_m2": 0.588, "spacing_between_outer_planes_A": 2.332}, "cells": [{"contact_thickness": "4 planes", "contact_strains": [0.006, 0.006], "area_A2": 28.97, "weight": 0.5, "values": {"electron_barrier_eV": 0.007, "hole_barrier_eV": 2.688, "work_function_of_slab_underside_eV": 3.628, "vacuum_level_change_on_adding_sheet_eV": -0.769, "rigid_work_of_separation_J_per_m2": 0.578, "spacing_between_outer_planes_A": 2.334}, "largest_force_eV_per_A": 0.016, "structure_from_learned_potential": {"cell_A": [[5.784, 0.0, 0.0], [-2.892, 5.009, 0.0], [0.0, 0.0, 31.057]], "symbols": ["W", "N", "Si", "N", "N", "Si", "N", "W", "N", "Si", "N", "N", "Si", "N", "W", "N", "Si", "N", "N", "Si", "N", "W", "N", "Si", "N", "N", "Si", "N", "Sc", "Sc", "Sc", "Sc", "Sc", "Sc", "Sc", "Sc", "Sc", "Sc", "Sc", "Sc"], "positions_A": [[-0.016, 1.667, 20.557], [-0.017, 3.336, 21.822], [-0.017, 3.335, 23.554], [1.43, 2.5, 24.057], [-0.016, 3.337, 19.28], [-0.016, 3.336, 17.608], [1.428, 2.501, 16.988], [-1.463, 4.172, 20.557], [-1.463, 5.841, 21.821], [-1.463, 5.839, 23.553], [-0.016, 5.005, 24.057], [-1.463, 5.84, 19.27], [-1.464, 5.838, 17.59], [-0.013, 5.005, 16.987], [2.876, 1.668, 20.553], [2.875, 3.336, 21.821], [2.875, 3.334, 23.553], [4.321, 2.5, 24.057], [2.874, 3.34, 19.27], [2.874, 3.342, 17.59], [4.321, 2.504, 16.989], [1.43, 4.173, 20.558], [1.429, 5.841, 21.821], [1.429, 5.839, 23.553], [2.875, 5.005, 24.056], [1.432, 5.841, 19.27], [1.435, 5.84, 17.59], [2.877, 5.007, 16.974], [-0.002, 0.001, 14.528], [2.89, 1.668, 14.638], [-0.002, 3.342, 14.574], [-0.964, 1.67, 12.11], [1.928, 3.339, 12.11], [1.928, 0.0, 12.11], [0.0, 0.0, 9.504], [2.892, 1.67, 9.504], [0.0, 3.339, 9.504], [-0.964, 1.67, 7.0], [1.928, 3.339, 7.0], [1.928, 0.0, 7.0]]}, "structure_after_dft": {"cell_A": [[5.784, 0.0, 0.0], [-2.892, 5.009, 0.0], [0.0, 0.0, 31.057]], "symbols": ["W", "N", "Si", "N", "N", "Si", "N", "W", "N", "Si", "N", "N", "Si", "N", "W", "N", "Si", "N", "N", "Si", "N", "W", "N", "Si", "N", "N", "Si", "N", "Sc", "Sc", "Sc", "Sc", "Sc", "Sc", "Sc", "Sc", "Sc", "Sc", "Sc", "Sc"], "positions_A": [[-0.037, 1.64, 20.56], [-0.038, 3.312, 21.807], [-0.038, 3.312, 23.54], [1.408, 2.477, 24.033], [-0.039, 3.311, 19.322], [-0.039, 3.311, 17.623], [1.398, 2.475, 17.03], [-1.487, 4.147, 20.56], [-1.482, 5.817, 21.803], [-1.483, 5.817, 23.538], [-0.038, 4.982, 24.033], [-1.485, 5.813, 19.293], [-1.486, 5.808, 17.565], [-0.029, 4.973, 17.03], [2.854, 1.642, 20.549], [2.854, 3.311, 21.803], [2.854, 3.311, 23.538], [4.3, 2.477, 24.033], [2.852, 3.315, 19.292], [2.849, 3.322, 17.563], [4.301, 2.487, 17.028], [1.41, 4.148, 20.559], [1.407, 5.818, 21.803], [1.408, 5.817, 23.538], [2.854, 4.982, 24.029], [1.412, 5.816, 19.292], [1.42, 5.816, 17.564], [2.857, 4.984, 17.014], [-0.009, -0.005, 14.639], [2.888, 1.666, 14.739], [0.001, 3.341, 14.696], [-0.964, 1.67, 12.237], [1.928, 3.339, 12.237], [1.928, 0.0, 12.237], [0.0, 0.0, 9.625], [2.892, 1.67, 9.625], [0.0, 3.339, 9.625], [-0.964, 1.67, 7.103], [1.928, 3.339, 7.103], [1.928, 0.0, 7.103]]}}, {"contact_thickness": "5 planes", "contact_strains": [0.006, 0.006], "area_A2": 28.97, "weight": 0.5, "values": {"electron_barrier_eV": 0.01, "hole_barrier_eV": 2.684, "work_function_of_slab_underside_eV": 3.592, "vacuum_level_change_on_adding_sheet_eV": -0.726, "rigid_work_of_separation_J_per_m2": 0.599, "spacing_between_outer_planes_A": 2.33}, "largest_force_eV_per_A": 0.017, "structure_from_learned_potential": {"cell_A": [[5.784, 0.0, 0.0], [-2.892, 5.009, 0.0], [0.0, 0.0, 33.699]], "symbols": ["W", "N", "Si", "N", "N", "Si", "N", "W", "N", "Si", "N", "N", "Si", "N", "W", "N", "Si", "N", "N", "Si", "N", "W", "N", "Si", "N", "N", "Si", "N", "Sc", "Sc", "Sc", "Sc", "Sc", "Sc", "Sc", "Sc", "Sc", "Sc", "Sc", "Sc", "Sc", "Sc", "Sc"], "positions_A": [[1.432, 4.176, 23.199], [1.43, 5.845, 24.462], [1.429, 5.842, 26.194], [2.876, 5.007, 26.697], [1.434, 5.845, 21.911], [1.437, 5.844, 20.231], [2.879, 5.01, 19.615], [-0.015, 6.68, 23.194], [-0.016, 8.349, 24.462], [-0.016, 8.346, 26.194], [1.43, 7.512, 26.699], [-0.015, 8.353, 21.911], [-0.016, 8.354, 20.231], [1.431, 7.517, 19.63], [4.322, 4.176, 23.199], [4.322, 5.845, 24.462], [4.322, 5.842, 26.194], [5.768, 5.007, 26.698], [4.322, 5.844, 21.911], [4.322, 5.841, 20.231], [5.772, 5.009, 19.629], [2.877, 6.679, 23.198], [2.876, 8.349, 24.464], [2.875, 8.346, 26.195], [4.322, 7.512, 26.699], [2.877, 8.351, 21.921], [2.878, 8.348, 20.25], [4.322, 7.513, 19.63], [-0.002, 0.002, 17.168], [2.891, 1.668, 17.277], [-0.002, 3.342, 17.214], [-0.964, 1.67, 14.75], [1.928, 3.339, 14.75], [1.928, 0.0, 14.75], [0.0, 0.0, 12.115], [2.892, 1.67, 12.115], [0.0, 3.339, 12.115], [-0.964, 1.67, 9.511], [1.928, 3.339, 9.511], [1.928, 0.0, 9.511], [0.0, 0.0, 7.0], [2.892, 1.67, 7.0], [0.0, 3.339, 7.0]]}, "structure_after_dft": {"cell_A": [[5.784, 0.0, 0.0], [-2.892, 5.009, 0.0], [0.0, 0.0, 33.699]], "symbols": ["W", "N", "Si", "N", "N", "Si", "N", "W", "N", "Si", "N", "N", "Si", "N", "W", "N", "Si", "N", "N", "Si", "N", "W", "N", "Si", "N", "N", "Si", "N", "Sc", "Sc", "Sc", "Sc", "Sc", "Sc", "Sc", "Sc", "Sc", "Sc", "Sc", "Sc", "Sc", "Sc", "Sc"], "positions_A": [[1.411, 4.151, 23.179], [1.408, 5.82, 24.422], [1.408, 5.819, 26.158], [2.855, 4.984, 26.649], [1.413, 5.819, 21.912], [1.42, 5.818, 20.183], [2.858, 4.986, 19.634], [-0.037, 6.654, 23.169], [-0.037, 8.322, 24.422], [-0.037, 8.323, 26.158], [1.408, 7.488, 26.652], [-0.039, 8.326, 21.912], [-0.042, 8.334, 20.182], [1.411, 7.498, 19.648], [4.298, 4.15, 23.179], [4.303, 5.82, 24.423], [4.301, 5.819, 26.158], [5.747, 4.984, 26.653], [4.299, 5.816, 21.913], [4.298, 5.811, 20.184], [5.755, 4.975, 19.65], [2.856, 6.651, 23.18], [2.855, 8.324, 24.426], [2.855, 8.323, 26.16], [4.301, 7.488, 26.653], [2.854, 8.322, 21.941], [2.854, 8.322, 20.243], [4.29, 7.487, 19.649], [-0.008, -0.004, 17.262], [2.888, 1.666, 17.362], [0.001, 3.341, 17.32], [-0.964, 1.67, 14.863], [1.928, 3.339, 14.863], [1.928, 0.0, 14.863], [0.0, 0.0, 12.273], [2.892, 1.67, 12.273], [0.0, 3.339, 12.273], [-0.964, 1.67, 9.662], [1.928, 3.339, 9.662], [1.928, 0.0, 9.662], [0.0, 0.0, 7.163], [2.892, 1.67, 7.163], [0.0, 3.339, 7.163]]}}], "notes_on_the_results": {"notes": ["in the slab's own method the sheet's conduction edge lies at −0.11 eV from the Fermi level, so with 0.1 eV of smearing electrons enter that band and hold the Fermi level there; the electron barrier uses HSE06's edge with its spin–orbit shift, which lies at +0.12 eV from that one", "some of the sheet's atoms lie about a bond's length from the contact's, so mixed states may lie in its gap"]}, "run_times": ["starting structure from the learned potential PET-MAD, 2 runs (40 to 43 atoms): 39 to 48 s each on 16 vCPUs (AMD EPYC).", "r²SCAN+rVV10 relaxation in our DFT code, 2 runs (40 to 43 atoms): 130 to 163 s each on 16 vCPUs (AMD EPYC).", "r²SCAN+rVV10 single point in our DFT code, 2 runs (40 to 43 atoms): 89 to 112 s each on 16 vCPUs (AMD EPYC).", "r²SCAN+rVV10 single points on the whole and its two parts in our DFT code, 2 runs (40 to 43 atoms): 74 to 121 s each on 16 vCPUs (AMD EPYC, Intel Xeon)."]}